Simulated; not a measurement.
{"fragment": "MoF6", "formula": "MoF6", "covered_by": "CH3*, 8 in the cell, or 5.9 a nm²", "face": "Mo₃Si(110)", "about": "Part of a network of reactions for the thermal atomic layer deposition of Mo3Si on itself. The slab was cut from the crystal at rev-vdW-DF2's lattice (a = 4.891 Å), and is 6.7 Å thick, with its lowest 44% of atoms held and Si outermost. In rev-vdW-DF2 it had the lowest surface energy of 15 endings of 5 low-index faces that aren't polar, each in its smallest cell, at chemical potentials midway between those of the film's equilibria with its two neighbouring solids. In rev-vdW-DF2's tests of this slab with Cl, CO and an adatom, a finer k-mesh than the energies' moved an energy of adsorption by up to 0.008 eV (0.5%), a wider cell (where the site was the same) by 0.005 eV (0.3%), and more held layers by 0.05 eV (3.1%), where the percentages are of those energies' mean size.", "method": "Plane-wave PAW DFT in our DFT code. rev-vdW-DF2 made the structures and vibrations, from starts that learned potentials proposed, and r²SCAN+rVV10, optB88-vdW and RPBE are single points on those structures. optB88-vdW is close kin to rev-vdW-DF2, so their agreement shows little. RPBE has no dispersion, so it binds large fragments too weakly, to the slab and to each other. A star marks what is adsorbed. Energies are electronic, with no zero-point energy unless they say so. PET-MAD ran with D3 dispersion. The slab is Mo48Si24, with its lowest 32 atoms held, in a cell of 1.35 nm² by 27.5 Å, with a dipole correction. Its k-mesh is 2×2 shifted for structures and 3×3 shifted for energies, which are extrapolated from a Gaussian smearing of 0.2 eV. Each energy had a search for lower electronic states. rev-vdW-DF2's also tested for a magnet, and the other methods have spin only where it found one. In a bond or a structure the slab's atoms are marked (s) and the layer's (l), and z is from the slab's highest atom under the layer alone. Atoms count as bonded within 1.22 times the sum of their covalent radii plus 0.1 Å, and hollows of different stacking aren't told apart. Wavenumbers are with the slab held still, so by the reduced mass the stretch of a bond to one of its atoms is too low, by up to about half where that atom is much the lighter. The layer is held still too, so the stretch of a heavy atom's bond to one of its light atoms can be several times too low. The layer's copies are spectators, and whatever the equation names is added to them. Every structure has that same count, which stay whole on the slab but are arranged anew, and its energy is taken against the layer alone, as its own search arranged it, which needn't be the lowest way. What is added can squeeze the spectators into the rest of a small cell, which can cost more than on a wide face at this coverage. Only a metal atom that is added, bare or in a complex, may bond to spectators, and not if one of its ligands is their like. Any other bond to one counts as another species, and so as another step. Whether such a layer would form, or last at a process's temperature, isn't tested here.", "the_layer_alone_in_rev-vdW-DF2": {"copies_by_their_bonds": {"C to 1 Si": 8}}, "known_errors": ["Against 9 binding energies of H, O and small molecules on Ru, Rh and Ir, derived from measurements, the mean absolute error was 0.33 eV (29% of the mean size) in rev-vdW-DF2, 0.49 (43%) in r²SCAN+rVV10, 0.33 (29%) in optB88-vdW and 0.29 (25%) in RPBE. In rev-vdW-DF2, all of them were too strong. RPBE's error is mostly that of NH₃ and two alkanes, which it binds too weakly or not at all. In rev-vdW-DF2, 7 differences between them of over 0.2 eV (0.61 on average) were 25% off, and 100% had the right sign. So rev-vdW-DF2 missed our pass mark (0.2 eV and 25%, with differences under 50% off and 85% right in sign). Trends between faces are barely tested. No measured case had a halogen, a precursor or a large ligand, or was on Mo or a compound.", "In all 26 whole reactions that were checked against tabulated enthalpies (of metal halides, carbonyls and RuO₄), all four methods put the way from the gaseous precursor to the film too far uphill, by a mean 1.6 to 1.9 eV a molecule (47% to 57% of the mean size). Their spread doesn't show this error, and how it's shared among the steps is unknown.", "That check is of clean faces. Among spectators only two values were checked, water's binding among O on Ru and CO's barrier to burning among O on Rh (with 0.44 of a layer, against the measured 0.5), and the mean absolute error was 0.18 eV (20% of the mean size) in rev-vdW-DF2, 0.33 (37%) in r²SCAN+rVV10, 0.18 (21%) in optB88-vdW and 0.27 (30%) in RPBE. These are too few for a pass.", "A lower arrangement may exist. A fragment that is no step's reactant has seldom had such a start.", "Of 161 random states and tops on covered faces, a search twice as long from another seed found one lower by over 0.1 eV for 29 (18%), by 1.12 eV at most, and only a higher one for 25. It found one for 1 of the 2 that had none.", "In 14 random cases with no spin in the narrower cells, VASP's r²SCAN+rVV10 gave the saddles' heights over their two ends within 0.008 eV of this program's on average (1.0% of their mean size), and 0.04 eV at worst."], "search": "The learned potential PET-MAD relaxed 56 starts, and then 32 changes to the lowest. The starts brought the free molecule down onto the layer or into a hole in it, or took its poses from the clean face, so a lower form may lie behind a barrier. Another learned potential relaxed the lowest again. DFT relaxed 6 of the proposed structures.", "reaction": "MoF6(g) → MoF6*", "its_energy_eV": {"covered": {"rev-vdW-DF2": -1.6, "r²SCAN+rVV10": -2.47, "optB88-vdW": -1.86, "RPBE": 0.1, "range": "2.57 eV, 170% of their mean size (0.87 eV without RPBE)", "signs": "differ, but only by RPBE's"}, "clean": {"rev-vdW-DF2": -1.98, "r²SCAN+rVV10": -2.59, "optB88-vdW": -2.22, "RPBE": -1.26}}, "rise_from_the_clean_face_eV": {"rev-vdW-DF2": 0.37, "r²SCAN+rVV10": 0.12, "optB88-vdW": 0.36, "RPBE": 1.36, "range": "1.24 eV, 224% of their mean size (0.25 eV without RPBE)", "signs": "agree"}, "in_rev-vdW-DF2": {"bonded": "F to 1 Si; F to 1 Mo (×2)", "bonded_on_the_clean_face": "F to 1 Si (×2); F to 1 Mo", "bonds_to_the_slab_Å": {"F2–Si(s)": [1.78], "F5–Mo(s)": [2.15], "F7–Mo(s)": [2.16]}, "own_bonds_Å": {"Mo1–F2": 2.14, "Mo1–F3": 1.88, "Mo1–F4": 1.87, "Mo1–F5": 2.04, "Mo1–F6": 1.89, "Mo1–F7": 2.08}, "bader_charge_e": -1.62, "bader_charges_e": {"Mo1": 2.45, "F2": -0.84, "F3": -0.6, "F4": -0.59, "F5": -0.7, "F6": -0.61, "F7": -0.72}, "work_function_eV": {"the_layer_alone": 4.34, "with_it": 5.15}, "moment_of_the_cell_μB": 1.85, "to_the_nearest_spectators_Å": ["F4–H(l) 2.44", "F5–H(l) 2.47", "F2–H(l) 2.51"], "structure_Å": "Mo1 0.00 0.00 2.86; F2 -0.13 -1.72 1.59; F3 -1.42 -0.66 3.91; F4 1.48 -0.86 3.60; F5 -1.33 0.59 1.43; F6 -0.05 1.61 3.85; F7 1.35 0.79 1.49; Si(s) 0.05 -1.52 -0.17; Mo(s) -1.56 0.53 -0.71; Mo(s) 1.60 0.86 -0.65; H(l) 3.57 -0.51 2.38; H(l) -3.31 1.74 2.39; H(l) 0.19 -4.16 2.06"}, "run_times": ["a search for a fragment's layers with the learned potential PET-MAD (168 atoms): 8,028 s on 16 vCPUs (AMD EPYC).", "anneals by molecular dynamics, and relaxations with a learned potential, and not DFT (104 atoms): 115 s on one shared H100.", "relaxations with a learned potential, and not DFT, 2 runs (104 to 111 atoms): 2 to 3 s each on one shared H100.", "rev-vdW-DF2 relaxation of a slab in our DFT code, 11 runs (104 to 111 atoms): 123 to 1,301 s each on 16 vCPUs (AMD EPYC, Intel Xeon).", "rev-vdW-DF2 single point on a slab in our DFT code, with a search for lower electronic states, 3 runs (104 atoms): 27 to 501 s each on 16 vCPUs (AMD EPYC, Intel Xeon).", "a search for a fragment's poses with the learned potential PET-MAD (79 atoms): 708 s on 16 vCPUs (AMD EPYC).", "a search for a fragment's poses among spectators with the learned potential PET-MAD (111 atoms): 535 s on 16 vCPUs (Intel Xeon).", "r²SCAN+rVV10 single point on a slab in our DFT code, with a search for lower electronic states (104 atoms): 491 s on 16 vCPUs (Intel Xeon).", "optB88-vdW single point on a slab in our DFT code, with a search for lower electronic states (104 atoms): 91 s on 16 vCPUs (AMD EPYC).", "RPBE single point on a slab in our DFT code, with a search for lower electronic states (104 atoms): 114 s on 16 vCPUs (Intel Xeon).", "rev-vdW-DF2 single point on a slab in our DFT code, with a search for lower electronic states (111 atoms): 204 s on 32 vCPUs (AMD EPYC).", "rev-vdW-DF2 force constants of an adsorbate by finite differences in our DFT code, 2 runs (111 atoms): 349 to 1,746 s each on 16 vCPUs (AMD EPYC, Intel Xeon).", "r²SCAN+rVV10 single point on a slab in our DFT code, with a search for lower electronic states (111 atoms): 699 s on 32 vCPUs (Intel Xeon).", "optB88-vdW single point on a slab in our DFT code, with a search for lower electronic states (111 atoms): 210 s on 32 vCPUs (AMD EPYC).", "RPBE single point on a slab in our DFT code, with a search for lower electronic states (111 atoms): 168 s on 32 vCPUs (AMD EPYC)."]}